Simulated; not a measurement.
{"formula": "MgCdGe2P4", "space_group": "I-4", "property": "Bader charges", "method": {"name": "r²SCAN, with Bader's analysis of the density", "program": "our DFT code", "known_error": "In our tests on over 100 crystals, our DFT code's and VASP's mean charges of an element differed by 0.01 e in the median, and by about 0.3 e at most, in perchlorates, where our DFT code's match a calculation with all the electrons."}, "notes": ["A Bader charge is not an oxidation state: in a salt it's usually smaller, and in an alloy it also counts how the atoms share the space.", "Our own script averages the atoms' charges, and gives any maximum of the density on a bond between two like atoms of a non-metal or metalloid to those atoms.", "The remaining notes are on the crystal's structure and ground state.", "The gap in r²SCAN is typically 20 to 30% too narrow, by our tests."], "values": {"mean_charges_e": {"Mg": 1.62, "Cd": 0.63, "Ge": 0.79, "P": -0.95}, "mean_basin_volumes_Å3": {"Mg": 6.8, "Cd": 21.5, "Ge": 16.8, "P": 29.0}}, "structure": {"cell": {"a": 5.759, "c": 10.725}, "sites": [["Mg", "2a", 0, 0, 0], ["Cd", "2c", 0, 0.5, 0.25], ["Ge", "2b", 0, 0, 0.5], ["Ge", "2d", 0, 0.5, 0.75], ["P", "8g", 0.218, 0.253, 0.6233]], "relaxed_in": "r²SCAN", "starting_structure": "a calculated one from the Open Quantum Materials Database"}, "ground_state": {"method": "r²SCAN", "program": "our DFT code", "energy_above_hull_meV_per_atom": 0, "magnetic_order": "none"}, "run_times": {"this_property": ["Our DFT code, r²SCAN single point with Bader charges (8 atoms, 245 k-points): 26 s on 4 vCPUs (AMD EPYC)."]}}